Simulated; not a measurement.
{"material": "amorphous Hf₈₇Sc₈Si₅ oxide", "family": "amorphous high-κ oxides", "design": {"base": "Hf", "second": "Si", "second_percent": 5, "third": "Sc", "third_percent": 8, "fourth": null, "fourth_percent": 0, "nitrogen": 0}, "nominal_atomic_percent": {"Hf": 29.39, "O": 66.22, "Sc": 2.7, "Si": 1.69}, "method": "One cell of this glass, which learned potentials quenched from the melt and DFT then relaxed. One cell's values scatter about the glass's. Springs kept the hot anions from pairing. So fast a quench leaves more disorder than a real glass has, and the composition may really crystallise or unmix. VASP then calculated the cells in r²SCAN+rVV10 at one k-point, without spin. A cell counts as relaxed if no force is over 0.15 eV/Å. A learned potential proposes how the ions follow a strain or a field, and directions in which it slides are pinned. That can leave one cell's modulus a fifth too high. The moduli are Voigt's averages, an upper bound. Neighbours are counted within 1.32 times the cation's usual distance to its three nearest anions, and their means are over the cations. The mean bond length averages each kind of bond's median. The formation energy is from the elements' crystals and molecules, whose runs had their own cutoff and k-meshes, with no correction. The electrons' responses are plain r²SCAN's. The spectrum is of independent electrons on a finer mesh, with the empty bands raised by HSE06's shift. Tauc's line is fitted where α is 30,000 to 200,000 per cm, and no gap is given where it ends well below the cells' lowest transitions. The index is at 633 nm, from ε∞ in a finite field, with that spectrum's dispersion.", "check_against_measurements": {"summary": "Against measurements on dense films and bulk glasses of oxides and oxynitrides, this method's mean error, and its root-mean-square error in a change, were: density 1% low and 5% (45 cases); Young's modulus 18% low and 21% (29 cases); index 1% high and 3% (34 cases); dielectric constant κ 3% low and 37% (76 cases); Tauc gap 13% low and 23% (31 cases, and 1 with no value). Over amorphous materials of all sorts, they were 1% high and 2% for 50 bond lengths, and 1% high and 13% for 53 coordination numbers. No formation energy or thermal conductivity was compared.", "properties": {"density": {"bar": "met", "least_change_taken_as_resolved": "12%"}, "Young's modulus": {"bar": "missed, with an error in a change of 21% (23% among films), against a bar of 11% and 64% for predicting no change", "least_change_taken_as_resolved": "26%"}, "refractive index": {"bar": "missed, with an error in a change of 4.1% among films, against a bar of 3.5% and 19% for predicting no change", "least_change_taken_as_resolved": "7%"}, "dielectric constant κ": {"bar": "missed, with an error in a change of 37% (45% among films), against a bar of 15% and 90% for predicting no change", "least_change_taken_as_resolved": "57%"}, "Tauc gap": {"bar": "missed, with an error in a change of 23%, against a bar of 9% and 39% for predicting no change", "least_change_taken_as_resolved": "26%"}, "mean bond length": {"bar": "missed, with an error in a change of 2.7% among films, against a bar of 2% and 22% for predicting no change", "least_change_taken_as_resolved": "4%"}, "mean coordination number": {"bar": "missed, with an error in a change of 13% (15% among films), against a bar of 10% and 69% for predicting no change", "least_change_taken_as_resolved": "17%"}}}, "atoms_in_the_cell": {"Hf": 29, "O": 65, "Sc": 2, "Si": 2}, "density_g_per_cm3": 8.599, "youngs_modulus_gpa": 140.039, "mean_coordination": 6.121, "mean_bond_length_angstrom": 2.083, "formation_energy_ev_per_atom": -3.677, "bulk_modulus_gpa": 132.569, "shear_modulus_gpa": 52.887, "failures": [], "structure_from_the_learned_potential": {"cubic_cell_side_angstrom": 10.73, "positions_angstrom": {"Hf": [[1.879, 5.813, 7.698], [6.824, 8.654, 2.758], [4.505, 0.272, 2.325], [9.006, 6.363, 1.371], [0.902, 8.162, 0.157], [3.348, 3.385, 1.17], [6.397, 5.343, 3.4], [8.93, 9.904, 0.096], [6.564, 3.177, 0.549], [9.982, 7.24, 8.305], [6.543, 0.048, 8.648], [6.447, 3.434, 6.298], [1.574, 0.873, 10.497], [9.538, 2.174, 8.411], [5.655, 8.032, 10.523], [4.454, 2.607, 8.919], [4.183, 1.07, 5.939], [3.025, 9.055, 8.325], [3.54, 4.05, 4.629], [9.428, 10.386, 3.815], [9.361, 3.049, 5.146], [9.915, 2.296, 1.426], [5.039, 6.036, 7.032], [3.347, 6.732, 2.421], [9.645, 6.806, 4.73], [0.734, 4.709, 3.001], [1.659, 1.266, 3.534], [0.637, 4.546, 10.318], [1.371, 8.85, 5.416]], "O": [[3.423, 0.291, 4.106], [9.835, 8.395, 1.14], [8.215, 10.032, 2.19], [8.712, 1.239, 4.638], [4.517, 4.722, 2.715], [3.232, 1.4, 7.722], [9.867, 3.225, 10.019], [8.718, 7.539, 6.604], [10.048, 8.902, 9.408], [7.262, 4.795, 1.667], [8.02, 2.005, 1.24], [2.484, 2.247, 5.421], [10.616, 2.461, 6.619], [10.428, 6.46, 2.853], [5.842, 6.502, 9.001], [5.766, 1.56, 7.244], [4.059, 9.822, 6.513], [3.085, 5.012, 6.359], [10.453, 8.617, 4.328], [1.527, 9.783, 7.203], [5.337, 5.125, 5.216], [2.868, 8.14, 4.341], [0.557, 7.194, 6.401], [2.55, 0.558, 1.769], [3.502, 7.272, 7.475], [7.983, 6.725, 3.431], [10.722, 5.32, 8.293], [2.112, 9.713, 10.085], [1.983, 7.966, 1.738], [7.227, 7.494, 1.07], [3.239, 1.938, 10.364], [4.283, 6.984, 0.673], [5.041, 2.116, 1.81], [10.669, 0.603, 2.597], [4.847, 9.431, 9.145], [5.651, 10.024, 3.803], [2.291, 4.496, 9.152], [5.951, 1.642, 9.843], [6.043, 7.676, 6.088], [8.4, 6.515, 9.31], [7.265, 9.781, 7.084], [2.072, 5.11, 1.292], [5.016, 4.071, 7.669], [7.584, 4.035, 4.595], [5.076, 2.613, 4.952], [7.194, 9.427, 10.017], [4.747, 3.942, 10.579], [2.484, 3.108, 3.077], [5.3, 7.252, 3.352], [7.11, 5.315, 7.219], [1.515, 7.472, 8.96], [8.444, 0.673, 9.033], [10.004, 4.436, 1.468], [7.273, 4.151, 9.638], [7.898, 8.966, 4.649], [1.212, 2.768, 0.756], [0.675, 1.326, 8.736], [10.32, 4.943, 4.902], [2.318, 5.578, 3.888], [8.232, 2.863, 6.953], [0.752, 0.105, 5.009], [10.318, 0.625, 0.231], [10.602, 6.383, 10.675], [5.385, 9.462, 1.357], [10.657, 2.853, 3.447]], "Sc": [[1.347, 1.152, 6.861], [4.625, 8.739, 4.938]], "Si": [[7.458, 8.517, 6.167], [7.203, 5.537, 8.844]]}}, "structure_relaxed_by_dft": {"cubic_cell_side_angstrom": 10.71, "positions_angstrom": {"Hf": [[1.879, 5.801, 7.677], [6.809, 8.634, 2.742], [4.508, 0.281, 2.314], [9.0, 6.363, 1.374], [0.877, 8.163, 0.162], [3.347, 3.395, 1.175], [6.389, 5.331, 3.394], [8.896, 9.928, 0.104], [6.557, 3.159, 0.543], [9.977, 7.237, 8.299], [6.519, 0.049, 8.645], [6.442, 3.418, 6.274], [1.585, 0.881, 10.478], [9.521, 2.181, 8.399], [5.642, 8.007, 10.496], [4.43, 2.623, 8.899], [4.177, 1.061, 5.922], [2.999, 9.035, 8.315], [3.542, 4.042, 4.618], [9.419, 10.349, 3.803], [9.351, 3.037, 5.137], [9.902, 2.296, 1.414], [5.032, 6.026, 7.019], [3.323, 6.73, 2.42], [9.63, 6.786, 4.727], [0.734, 4.698, 3.0], [1.651, 1.271, 3.522], [0.646, 4.545, 10.299], [1.382, 8.833, 5.414]], "O": [[3.426, 0.313, 4.078], [9.791, 8.376, 1.146], [8.198, 10.012, 2.178], [8.714, 1.217, 4.644], [4.506, 4.714, 2.709], [3.226, 1.368, 7.724], [9.855, 3.218, 10.017], [8.706, 7.543, 6.6], [10.016, 8.896, 9.41], [7.255, 4.755, 1.67], [8.016, 1.944, 1.181], [2.484, 2.239, 5.418], [10.604, 2.459, 6.604], [10.417, 6.457, 2.862], [5.838, 6.48, 8.979], [5.749, 1.551, 7.221], [3.964, 9.781, 6.461], [3.093, 5.001, 6.348], [10.436, 8.595, 4.343], [1.475, 9.743, 7.218], [5.334, 5.114, 5.202], [2.856, 8.122, 4.297], [0.569, 7.157, 6.389], [2.554, 0.585, 1.757], [3.486, 7.252, 7.467], [7.963, 6.717, 3.426], [10.707, 5.304, 8.301], [2.111, 9.698, 10.076], [1.964, 7.966, 1.742], [7.19, 7.45, 1.067], [3.236, 1.962, 10.352], [4.255, 6.982, 0.663], [5.048, 2.13, 1.805], [10.65, 0.604, 2.591], [4.838, 9.41, 9.098], [5.642, 10.014, 3.799], [2.312, 4.476, 9.133], [5.924, 1.642, 9.82], [6.03, 7.666, 6.083], [8.393, 6.503, 9.294], [7.235, 9.784, 7.062], [2.067, 5.113, 1.293], [5.023, 4.062, 7.646], [7.575, 4.017, 4.573], [5.067, 2.604, 4.93], [7.165, 9.419, 10.019], [4.753, 3.948, 10.559], [2.471, 3.114, 3.072], [5.284, 7.24, 3.347], [7.106, 5.3, 7.186], [1.507, 7.459, 8.953], [8.429, 0.673, 9.035], [9.991, 4.436, 1.471], [7.271, 4.123, 9.601], [7.874, 8.948, 4.63], [1.206, 2.772, 0.763], [0.672, 1.339, 8.725], [10.308, 4.922, 4.898], [2.312, 5.572, 3.893], [8.221, 2.853, 6.945], [0.765, 0.093, 4.997], [10.334, 0.619, 0.241], [10.589, 6.378, 10.663], [5.362, 9.438, 1.354], [10.639, 2.84, 3.444]], "Sc": [[1.339, 1.138, 6.855], [4.612, 8.706, 4.904]], "Si": [[7.441, 8.512, 6.154], [7.204, 5.519, 8.816]]}}, "run_times": ["melt and quench on the learned potential PET-MAD-S 1.6 (with VASP's single points, to correct its pressure), 6 runs (98 to 101 atoms): 7,156 to 13,782 s each on 4 vCPUs (AMD EPYC).", "r²SCAN+rVV10 relaxation in VASP, 6 runs (98 to 101 atoms): 455 to 1,353 s each on 16 vCPUs (AMD EPYC).", "r²SCAN response to a field in VASP, 4 runs (98 to 101 atoms): 1,001 to 2,722 s each on 16 vCPUs (AMD EPYC, Intel Xeon).", "r²SCAN+rVV10 force constants in VASP, 4 runs (98 to 101 atoms): 554 to 1,169 s each on 16 vCPUs (AMD EPYC, Intel Xeon).", "r²SCAN+rVV10 elastic constants in VASP, 6 runs (98 to 101 atoms): 1,002 to 1,592 s each on 16 vCPUs (AMD EPYC, Intel Xeon).", "HSE06 levels in VASP, 4 runs (98 to 101 atoms): 250 to 500 s each on 16 vCPUs (AMD EPYC).", "r²SCAN optical spectrum in VASP, 4 runs (98 to 101 atoms): 351 to 869 s each on 16 vCPUs (AMD EPYC)."]}